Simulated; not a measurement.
{"formula": "Hf2Ni2Rh4B", "space_group": "I4/mmm", "property": "Bader charges", "method": {"name": "r²SCAN, with Bader's analysis of the density", "program": "our DFT code", "known_error": "In our tests on over 100 crystals, our DFT code's and VASP's mean charges of an element differed by 0.01 e in the median, and by about 0.3 e at most, in perchlorates, where our DFT code's match a calculation with all the electrons."}, "notes": ["A Bader charge is not an oxidation state: in a salt it's usually smaller, and in an alloy it also counts how the atoms share the space.", "Our own script averages the atoms' charges, and gives any maximum of the density on a bond between two like atoms of a non-metal or metalloid to those atoms.", "Electrons between the atoms, as in an electride, count as an atom's unless the density has a maximum there.", "The values leave out spin–orbit coupling."], "caution": "The crystal's structure or ground state is in some doubt; see the notes after the results.", "structure": {"cell": {"a": 5.646, "c": 7.597}, "sites": [["Hf", "4d", 0, 0.5, 0.25], ["Ni", "4e", 0, 0, 0.2582], ["Rh", "8h", 0.2566, 0.2566, 0], ["B", "2a", 0, 0, 0]], "relaxed_in": "r²SCAN", "starting_structure": "a calculated one from the Alexandria database"}, "values": {"mean_charges_e": {"Hf": 1.8, "Ni": -0.25, "Rh": -0.79, "B": 0.06}, "mean_basin_volumes_Å3": {"Hf": 12.2, "Ni": 12.2, "Rh": 16.6, "B": 6.0}}, "ground_state": {"method": "r²SCAN", "program": "our DFT code", "energy_above_hull_meV_per_atom": 0, "magnetic_order": "ferromagnetic"}, "notes_on_the_results": {"notes": ["The remaining notes are on the crystal's structure and ground state.", "DFT often gives a metal weak moments that the real one lacks, so this one's may not be real."]}, "run_times": {"this_property": ["Our DFT code, r²SCAN single point with Bader charges (9 atoms, 9×9×9 k-mesh, spin-polarised): 99 s on 4 vCPUs (AMD EPYC)."]}}